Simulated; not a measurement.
{"material": "amorphous SiO₂/largely crystalline HfO₂ with an oxide layer of U, at 3.6×10¹⁴ cations/cm²", "family": "thinner and thicker dipole layers between amorphous silica and largely crystalline hafnia", "design": {"dopant": "U", "codopant": null, "share": 50, "cations": 4}, "added_cations_1e14_per_cm2": {"U": 3.63}, "method": "Learned potentials made this structure. NEP89 quenched the two films, and PET-MAD relaxed them, and then, with every mass set to 25 u, melted the middle of the stack at 5000 K, held it at 3200 K for 4.5 ps, cooled it to 1400 K in 9 ps and then to 100 K, and relaxed it. r²SCAN at 500 eV (PAW, Γ point, dipole correction) then relaxed it for up to 12 steps, towards 0.12 eV/Å. Atoms tagged 0 stayed where the potentials put them, and those tagged 2 moved as one body. The undoped stacks' and crystalline oxides' values were calculated beforehand in the DFT code, with the same PAW files. A threshold shift is the vacuum step of a blank, which is the same stack with a layer of HfO₂, less this stack's. The blank's layer has as many cations as this one. What HSE06 adds to the blank is taken from a blank with eight. No cell was tested for whether bonds still join the silica to the hafnia.", "check_against_measurements": "At this dose the method failed its check. With La, Al and Y, mean shifts from the blank were 0.165 V off, where predicting no shift gives 0.166, though the three came out in the measured order. From the stack with no layer, which wasn't the check's zero, they were 0.05 V off. The measured values were interpolated or scaled from other doses, and the other elements and quantities are unchecked at this one. No measured shift was compared for U.", "limits": "There is no silicon channel, gate metal or fixed charge, and the layer was put at the interface by hand. The potentials have no explicit long-range electrostatics. PET-MAD's energies favour large dipoles more than r²SCAN's do, so it probably exaggerates differences between layers. The slab's free faces can set its gap. The melt's height is fixed by an assumed volume for each oxide, which the added thickness mostly repeats.", "note": "This is one small glass. Its step scatters from glass to glass by 0.6 to 1.2 V, depending on the layer, so only the mean of many is a prediction. A state's shares are as the DFT code divides it among the atoms, and another division would give other shares.", "zero_of_the_shifts": "The blank only adds HfO₂ to HfO₂, which should shift nothing, yet its vacuum step lies 0.21 ± 0.05 V from that of the stack with no layer, for an unknown cause. So the zero of these shifts is unsure by about that much, and those from the blank were mostly more negative than the measured ones.", "threshold_shift_of_all_cells_V": {"mean": -0.295, "standard_error": 0.068, "cells": 122, "mean_from_the_stack_with_no_layer": -0.094}, "r2SCAN": {"vacuum_step_hafnia_less_silica_eV": -1.59, "slab_gap_eV": 1.939, "highest_filled_state_shares": {"O": 0.95, "Si": 0.0, "Hf": 0.04, "U": 0.0}, "lowest_empty_state_shares": {"O": 0.11, "Si": 0.0, "Hf": 0.01, "U": 0.88}, "threshold_shift_V": -0.025, "largest_force_left_eV_per_angstrom": 0.12, "dopants": {"U": {"effective_coordination_number": 3.45, "oxygen_bond_angstrom": 1.94, "share_of_its_oxygens_on_Si": 0.12, "share_of_its_oxygens_on_Hf": 0.56}}, "Si_O_Si_bridges": 44, "oxygens_on_one_Si": 8, "O_O_bonds": 0}, "structure_from_the_learned_potentials": {"cell_angstrom": [10.5, 10.5, 29.0], "elements": "O O Si O O O O Si O O O Si O O O Si O Si Si O O O O O O O Si O Si Si O O O Si O O Si O Si O Si O O O O Si O O Si O Si O O O O Si O O Si O O Si Si O O Si Si O Si Si O O O O Hf O O O O O O O O O Hf Hf O Hf Hf O O Hf O Hf O O O Hf O Hf Hf O O O O O O Hf Hf O O O Hf Hf O O Hf O Hf O O Hf O O O Hf O O O O Hf Hf O Hf O O O Hf O O O O Hf Hf O O O O O U O U O O U O O O U O", "tags": "1000100110000110010010110010011010101111100110011111001110000100111100112212111222122212111221121121212122212211121212112222122111122211211121211111111111111111", "positions_angstrom": [[6.344, 9.118, 10.128], [10.329, 9.98, 5.702], [3.38, 1.358, 6.405], [6.757, 5.049, 8.599], [0.971, 9.359, 10.046], [6.169, 8.656, 5.902], [4.841, 9.188, 8.084], [2.985, 9.44, 13.715], [4.994, 5.885, 14.461], [3.032, 5.545, 5.477], [8.821, 7.913, 5.778], [7.364, 7.682, 6.445], [7.902, 3.769, 6.63], [9.497, 3.846, 11.119], [3.006, 2.237, 10.629], [0.332, 0.782, 6.52], [10.494, 8.426, 7.81], [4.093, 2.101, 9.437], [10.331, 9.633, 8.9], [9.469, 2.91, 8.626], [7.161, 2.972, 10.037], [4.723, 3.605, 9.226], [6.094, 5.188, 11.106], [5.133, 0.896, 9.794], [10.488, 4.592, 6.922], [1.016, 7.548, 5.511], [8.767, 2.812, 10.069], [3.54, 8.05, 6.139], [9.413, 3.357, 7.066], [5.439, 7.423, 14.148], [8.959, 2.694, 13.435], [0.295, 0.471, 8.124], [9.204, 1.498, 10.966], [10.304, 8.426, 6.18], [4.15, 8.384, 13.923], [1.853, 0.997, 6.085], [2.252, 8.672, 10.752], [6.188, 7.384, 12.698], [2.343, 3.045, 11.876], [7.315, 10.104, 17.571], [9.842, 2.536, 12.103], [9.912, 2.078, 6.198], [6.963, 6.157, 6.142], [4.592, 2.516, 15.44], [0.912, 5.021, 9.454], [3.625, 4.202, 6.243], [1.872, 6.428, 7.642], [2.094, 8.965, 12.38], [7.655, 8.334, 9.592], [3.659, 9.351, 10.382], [6.137, 4.213, 9.817], [7.854, 7.106, 10.649], [3.558, 1.579, 8.012], [3.666, 2.724, 5.554], [6.257, 7.961, 15.439], [4.991, 9.786, 9.585], [4.728, 3.794, 17.901], [4.324, 0.111, 5.938], [2.386, 6.914, 6.159], [5.187, 4.408, 6.611], [7.48, 7.823, 8.045], [7.067, 6.307, 11.858], [4.714, 9.126, 6.483], [2.556, 3.998, 7.467], [2.362, 7.08, 10.453], [1.418, 5.787, 10.824], [3.421, 1.9, 14.468], [2.276, 4.624, 11.563], [6.7, 4.818, 6.988], [1.29, 4.928, 7.878], [7.981, 5.539, 12.961], [8.87, 9.431, 9.555], [6.38, 5.646, 23.459], [1.129, 8.4, 21.698], [8.608, 4.35, 14.432], [1.121, 5.672, 21.507], [10.104, 6.796, 19.185], [6.214, 6.983, 19.409], [10.164, 0.38, 14.034], [4.633, 8.402, 21.686], [4.632, 0.426, 21.501], [6.38, 0.396, 23.454], [8.07, 7.593, 17.94], [2.877, 5.647, 23.452], [9.882, 9.52, 21.996], [8.128, 1.682, 23.091], [1.087, 6.076, 17.274], [8.128, 6.931, 23.088], [1.005, 5.295, 19.248], [8.602, 5.014, 17.773], [2.181, 1.86, 15.589], [4.629, 1.684, 23.085], [4.628, 3.15, 21.696], [3.272, 2.55, 17.41], [2.932, 4.897, 19.765], [9.879, 8.084, 23.523], [6.377, 10.055, 19.926], [4.446, 10.499, 19.25], [6.377, 8.087, 23.51], [4.912, 5.397, 19.246], [4.629, 6.936, 23.08], [5.24, 6.146, 17.275], [6.377, 2.837, 23.52], [9.25, 8.442, 13.024], [1.125, 3.147, 21.695], [9.876, 5.642, 23.459], [8.135, 8.396, 21.698], [6.144, 8.03, 17.447], [9.874, 4.266, 21.988], [9.876, 2.835, 23.516], [6.546, 4.491, 19.879], [9.861, 4.276, 19.856], [8.068, 6.03, 19.423], [2.876, 4.268, 21.988], [9.908, 1.609, 19.271], [2.883, 8.086, 23.509], [1.078, 0.386, 19.452], [9.883, 0.394, 23.467], [9.508, 3.157, 17.978], [0.462, 4.38, 13.874], [2.877, 2.836, 23.515], [2.882, 9.519, 21.984], [8.135, 0.421, 21.51], [4.63, 5.671, 21.503], [4.571, 8.992, 18.038], [1.128, 1.683, 23.087], [2.884, 0.395, 23.452], [10.067, 8.613, 15.888], [1.6, 6.704, 14.449], [1.025, 10.448, 17.443], [5.164, 4.624, 15.932], [6.379, 4.268, 21.99], [8.126, 3.143, 21.696], [1.126, 6.933, 23.087], [9.172, 1.362, 16.611], [7.011, 3.797, 15.56], [8.127, 5.671, 21.506], [9.746, 7.07, 17.081], [1.809, 9.394, 14.813], [4.818, 1.164, 17.619], [1.125, 0.424, 21.506], [9.845, 9.665, 19.829], [6.386, 9.519, 21.985], [8.223, 0.272, 19.342], [0.368, 6.47, 11.864], [9.893, 3.627, 15.996], [2.705, 9.643, 19.905], [3.211, 2.944, 13.253], [7.482, 2.134, 18.317], [0.155, 7.603, 13.687], [3.043, 4.43, 16.111], [6.872, 1.414, 16.548], [6.622, 0.622, 14.979], [3.605, 0.447, 13.759], [0.288, 0.213, 15.694], [9.621, 6.082, 15.276], [0.936, 2.312, 12.206], [2.739, 1.56, 19.062], [1.138, 4.717, 15.589], [1.1, 3.575, 17.907]]}, "structure_after_r2SCAN": {"cell_angstrom": [10.5, 10.5, 29.0], "elements": "O O Si O O O O Si O O O Si O O O Si O Si Si O O O O O O O Si O Si Si O O O Si O O Si O Si O Si O O O O Si O O Si O Si O O O O Si O O Si O O Si Si O O Si Si O Si Si O O O O Hf O O O O O O O O O Hf Hf O Hf Hf O O Hf O Hf O O O Hf O Hf Hf O O O O O O Hf Hf O O O Hf Hf O O Hf O Hf O O Hf O O O Hf O O O O Hf Hf O Hf O O O Hf O O O O Hf Hf O O O O O U O U O O U O O O U O", "tags": "1000100110000110010010110010011010101111100110011111001110000100111100112212111222122212111221121121212122212211121212112222122111122211211121211111111111111111", "positions_angstrom": [[6.348, 9.087, 10.133], [10.329, 9.98, 5.702], [3.38, 1.358, 6.405], [6.757, 5.049, 8.599], [0.992, 9.326, 10.017], [6.169, 8.656, 5.902], [4.841, 9.188, 8.084], [2.949, 9.27, 13.652], [4.992, 5.722, 14.303], [3.032, 5.545, 5.477], [8.821, 7.913, 5.778], [7.364, 7.682, 6.445], [7.902, 3.769, 6.63], [9.505, 3.742, 11.135], [2.998, 2.189, 10.577], [0.332, 0.782, 6.52], [10.494, 8.426, 7.81], [4.116, 2.086, 9.42], [10.331, 9.633, 8.9], [9.469, 2.91, 8.626], [7.154, 2.952, 10.026], [4.723, 3.605, 9.226], [6.064, 5.162, 11.084], [5.14, 0.87, 9.788], [10.488, 4.592, 6.922], [1.016, 7.548, 5.511], [8.754, 2.768, 10.047], [3.54, 8.05, 6.139], [9.413, 3.357, 7.066], [5.417, 7.277, 14.054], [8.967, 2.492, 13.383], [0.295, 0.471, 8.124], [9.179, 1.406, 10.875], [10.304, 8.426, 6.18], [4.107, 8.212, 13.86], [1.853, 0.997, 6.085], [2.252, 8.603, 10.712], [6.208, 7.332, 12.642], [2.312, 2.959, 11.818], [7.233, 9.92, 17.367], [9.841, 2.382, 12.041], [9.912, 2.078, 6.198], [6.963, 6.157, 6.142], [4.584, 2.3, 15.309], [0.892, 4.974, 9.439], [3.625, 4.202, 6.243], [1.872, 6.428, 7.642], [2.036, 8.833, 12.341], [7.662, 8.317, 9.587], [3.668, 9.294, 10.394], [6.137, 4.198, 9.799], [7.869, 7.056, 10.603], [3.558, 1.579, 8.012], [3.666, 2.724, 5.554], [6.234, 7.784, 15.351], [4.995, 9.756, 9.591], [4.692, 3.568, 17.724], [4.324, 0.111, 5.938], [2.386, 6.914, 6.159], [5.187, 4.408, 6.611], [7.48, 7.823, 8.045], [7.074, 6.257, 11.797], [4.714, 9.126, 6.483], [2.556, 3.998, 7.467], [2.357, 7.007, 10.43], [1.408, 5.721, 10.796], [3.391, 1.725, 14.349], [2.234, 4.546, 11.555], [6.7, 4.818, 6.988], [1.29, 4.928, 7.878], [7.975, 5.431, 12.868], [8.878, 9.411, 9.563], [6.303, 5.365, 23.268], [1.053, 8.119, 21.507], [8.547, 4.181, 14.298], [1.044, 5.392, 21.316], [10.042, 6.554, 19.052], [6.138, 6.753, 19.267], [10.214, 0.106, 13.826], [4.557, 8.121, 21.495], [4.555, 0.146, 21.31], [6.303, 0.115, 23.263], [8.029, 7.457, 17.86], [2.8, 5.367, 23.261], [9.805, 9.239, 21.804], [8.051, 1.402, 22.9], [1.011, 5.854, 17.126], [8.052, 6.651, 22.897], [0.946, 5.054, 19.09], [8.54, 4.864, 17.593], [2.142, 1.678, 15.458], [4.553, 1.404, 22.894], [4.551, 2.87, 21.505], [3.208, 2.351, 17.284], [2.87, 4.628, 19.569], [9.802, 7.804, 23.332], [6.307, 9.766, 19.715], [4.36, 10.242, 19.072], [6.3, 7.806, 23.319], [4.855, 5.151, 19.072], [4.552, 6.656, 22.889], [5.212, 5.931, 17.12], [6.3, 2.556, 23.328], [9.128, 8.246, 12.965], [1.048, 2.867, 21.504], [9.8, 5.362, 23.268], [8.059, 8.116, 21.507], [6.084, 7.834, 17.344], [9.798, 3.986, 21.797], [9.799, 2.554, 23.325], [6.489, 4.253, 19.685], [9.793, 4.018, 19.655], [7.988, 5.828, 19.28], [2.799, 3.987, 21.797], [9.842, 1.37, 19.044], [2.806, 7.806, 23.318], [1.01, 0.153, 19.276], [9.806, 0.114, 23.276], [9.425, 2.961, 17.8], [0.454, 4.221, 13.732], [2.8, 2.555, 23.324], [2.806, 9.239, 21.793], [8.058, 0.14, 21.319], [4.554, 5.391, 21.312], [4.462, 8.758, 17.848], [1.051, 1.403, 22.896], [2.807, 0.115, 23.261], [9.996, 8.418, 15.743], [1.524, 6.548, 14.354], [0.94, 10.248, 17.273], [5.124, 4.446, 15.759], [6.303, 3.988, 21.799], [8.049, 2.863, 21.504], [1.05, 6.653, 22.896], [9.101, 1.184, 16.368], [6.965, 3.591, 15.402], [8.05, 5.39, 21.315], [9.653, 6.858, 16.968], [1.8, 9.223, 14.784], [4.739, 0.93, 17.458], [1.048, 0.144, 21.315], [9.766, 9.435, 19.634], [6.309, 9.239, 21.794], [8.156, 0.041, 19.161], [0.312, 6.387, 11.79], [9.843, 3.491, 15.85], [2.616, 9.387, 19.714], [3.184, 2.824, 13.188], [7.436, 1.929, 18.131], [0.061, 7.462, 13.611], [3.029, 4.223, 15.911], [6.767, 1.214, 16.374], [6.544, 0.375, 14.832], [3.559, 0.281, 13.64], [0.233, 0.028, 15.532], [9.549, 5.919, 15.122], [0.936, 2.16, 12.133], [2.669, 1.327, 18.914], [1.108, 4.558, 15.442], [1.063, 3.346, 17.727]]}, "run_times": ["melt and quench of 2 cells with the learned potential PET-MAD, 64 runs (160 atoms): 1,976 to 4,891 s each on 4 vCPUs (AMD EPYC, Intel Xeon).", "r²SCAN relaxation, 128 runs (160 atoms): 357 to 4,882 s each on 16 vCPUs (AMD EPYC, Intel Xeon).", "HSE06 single point, 4 runs (160 atoms): 571 to 777 s each on 16 vCPUs (AMD EPYC)."]}